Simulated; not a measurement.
{"formula": "V5Ge3B", "space_group": "P6_3/mcm", "property": "magnetic moments under pressure", "method": {"name": "r²SCAN, from cells of slightly less and more volume with the shape and atoms relaxed, at 0 K", "program": "dft", "known_error": "In our tests of r²SCAN on three strongly magnetic metals, the net moment's fall with pressure was within 12% of the measured one in two of them, but three times too small in YFe₂, and in 29 crystals whose d ln m/d ln V was 1 or more, another meta-GGA found no magnetic order in half, and typically differed by a factor of two in the rest."}, "caution": "The crystal's structure or ground state is in some doubt; see the notes after the results.", "structure": {"cell": {"a": 7.344, "c": 4.902}, "sites": [["V", "4d", "1/3", "2/3", 0], ["V", "6g", 0.2416, 0, 0.25], ["Ge", "6g", 0.5997, 0, 0.25], ["B", "2b", 0, 0, 0]], "relaxed_in": "r²SCAN", "starting_structure": "a calculated one from the Materials Project"}, "values": {"log_moment_slope_with_log_volume": 15.2, "hydrostatic_bulk_modulus_GPa": 134}, "ground_state": {"method": "r²SCAN", "program": "dft", "energy_above_hull_meV_per_atom": 9, "magnetic_order": "antiferromagnetic"}, "notes_on_the_results": {"notes": ["With 2% less and more volume (steps of 0.02 in ln V), and the shape and atoms relaxed, in the same magnetic order, the pressure changes by +2.72 and −2.66 GPa, which is a bulk modulus of 134 GPa. Each 1% of volume changes a by 0.37% and c by 0.27%.", "The integral of the spin density's size, which is 0.46 μB per atom, changes by −36.57% when squeezed and by +24.12% when stretched, so d ln m/d ln V is 15.17.", "The remaining notes are on the crystal's structure and ground state.", "DFT often gives a metal weak moments that the real one lacks, so this one's may not be real."]}, "run_times": {"this_property": ["r²SCAN relaxation in a fixed cell, 9 runs (18 atoms, 490 k-points, spin-polarised): from 80 s (2 steps) to 2.9 min (4 steps) on 16 vCPUs (AMD EPYC), summing to 20 min."]}}